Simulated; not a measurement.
{"formula": "LaPt2Al5", "space_group": "Immm", "property": "plasma frequency and Fermi velocity", "method": {"name": "r²SCAN", "program": "The DFT code and BoltzTraP2 26.3.1", "known_error": "In our tests on 28 metals, its plasma frequencies missed the measured ones by 13% in the median and were mostly too high, most of all in the magnets Fe and FeSn, at 1.7 and 2.6 times the measured."}, "notes": ["BoltzTraP2 interpolated the bands from 244 irreducible k-points. The sums over the Fermi surface are at 300 K, without spin–orbit coupling. The plasma frequency is Drude's, unscreened. All electrons are taken to have one mean free path λ, which isn't calculated. Correlations that make electrons heavier are left out."], "structure": {"cell": {"a": 4.136, "b": 7.255, "c": 9.962}, "sites": [["La", "2a", 0, 0, 0], ["Pt", "4j", 0.5, 0, 0.2608], ["Al", "2d", 0.5, 0, 0.5], ["Al", "8l", 0, 0.1887, 0.3459]], "relaxed_in": "r²SCAN", "starting_structure": "a calculated one, made by putting other elements into a structure from the Materials Project or the Crystallography Open Database and relaxing it with the learned potential PET-OMat"}, "values": {"plasma_frequency_eV": 4.94, "rms_fermi_velocity_1e5_m_per_s": 8.17, "resistivity_times_mean_free_path_1e-16_ohm_m2": 17.1, "lowest_plasma_frequency_eV": 4.42, "highest_plasma_frequency_eV": 5.19, "resistivity_times_mean_free_path_along_best_axis_1e-16_ohm_m2": 15.0, "resistivity_times_mean_free_path_along_worst_axis_1e-16_ohm_m2": 21.1}, "ground_state": {"method": "r²SCAN", "program": "dft", "energy_above_hull_meV_per_atom": 12, "magnetic_order": "none"}, "notes_on_the_results": {"notes": ["The plasma frequency is 5.19 eV along a, 5.18 along c and 4.42 along b, with a root mean square of 4.94. On their own k-mesh, these sums have 0.26 states per eV and atom at the Fermi level.", "The resistivity times λ is 15.0 × 10⁻¹⁶ Ω m² along a, 16.2 along c and 21.1 along b, with a harmonic mean of 17.1."]}, "run_times": {"this_property": ["r²SCAN single point with band energies (8 atoms, 288 k-points, bands at 98 k-points): 13 s on 4 vCPUs (AMD EPYC).", "r²SCAN single point with band energies, 2 runs (8 atoms, 288 k-points): 11 s (bands at 320 k-points) and 12 s (bands at 244 k-points) on 16 vCPUs (AMD EPYC).", "BoltzTraP2, band interpolation and Boltzmann transport, 2 runs (8 atoms, 5 bands): 8 s (98 irreducible k-points) and 9 s (244 irreducible k-points) on 4 vCPUs (AMD EPYC).", "Together these used 8.1 vCPU-minutes."]}}